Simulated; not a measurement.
{"formula": "ZnAlPS", "space_group": "R3m", "property": "orbital make-up of the electronic states", "method": {"name": "r²SCAN, with Löwdin's projections of the states", "program": "our DFT code", "known_error": "In our tests on 61 crystals, our DFT code and VASP agreed within 0.05 eV on a centre and 1 point on a share nine times in ten, but another choice of orbitals often changes a share by 10 to 60% of itself, and typically moves a centre by 0.1 eV, or by 0.3 for an early metal's d and 0.7 for a metal's p."}, "notes": ["Our DFT code projects the states on free atoms' orbitals, made orthogonal by Löwdin's method, and our own script averages over energy, so counts and shares are approximate.", "A shell's centre is the mean energy of the middle 80% of its filled states, over all its element's atoms, and its marks are the means around their 10% and 90% points. Its count includes its share of the bonds, so a formally empty shell has one too.", "In our tests against measurement (in arXiv:1505.05245 and arXiv:2007.11150), r²SCAN put the d states of Zn and Cd 1.6 to 3.2 eV too high.", "Energies are from the valence-band top, and states are counted down to −17 eV. A shell may have gaps between its marks, so its centre is a mean and needn't be a level. Weight in a distant band can pull a mark far out, and the centre too.", "The shares of the highest filled and the lowest empty state are means over any states that are degenerate with them. Those within 0.3 eV can differ, since a flatter band nearby can outweigh that state.", "The remaining notes are on the crystal's structure and ground state.", "The gap in r²SCAN is typically 20 to 30% too narrow, by our tests."], "caution": "Some of these results are doubtful; see the notes after them.", "structure": {"cell": {"a": 3.847, "c": 18.768}, "sites": [["Zn", "3a", 0, 0, 0], ["Al", "3a", 0, 0, 0.4977], ["P", "3a", 0, 0, 0.1243], ["S", "3a", 0, 0, 0.6207]], "relaxed_in": "r²SCAN", "starting_structure": "a calculated one, made by putting other elements into a structure from the Materials Project or the Crystallography Open Database and relaxing it with the learned potential PET-OMat"}, "values": {"filled_shells": {"Zn 3d": {"electrons_per_atom": 10.0, "centre_eV": -6.48, "lower_mark_eV": -6.7, "upper_mark_eV": -5.8}, "Al 3p": {"electrons_per_atom": 1.7, "centre_eV": null, "lower_mark_eV": null, "upper_mark_eV": -1.1}, "P 3p": {"electrons_per_atom": 4.2, "centre_eV": -2.16, "lower_mark_eV": -5.1, "upper_mark_eV": -0.7}, "S 3p": {"electrons_per_atom": 5.1, "centre_eV": -3.15, "lower_mark_eV": -5.8, "upper_mark_eV": -1.2}}, "shares_within_0.3_eV_of_the_valence_band_top_percent": {"P 3p": 71, "S 3p": 14, "Al 3p": 10, "Zn 3d": 2, "the rest": 3}, "shares_within_0.3_eV_of_the_conduction_band_bottom_percent": {"Al 3p": 49, "S 3p": 2, "P 3p": 2, "the rest": 46}, "shares_of_the_highest_filled_state_percent": {"P 3p": 73, "S 3p": 14, "Al 3p": 8, "Zn 3d": 2, "the rest": 2}, "shares_of_the_lowest_empty_state_percent": {"Al 3p": 55, "S 3p": 2, "the rest": 42}}, "ground_state": {"method": "r²SCAN", "program": "our DFT code", "energy_above_hull_meV_per_atom": 0, "magnetic_order": "none"}, "notes_on_the_results": {"notes": ["Part of Al 3p lies far down, among the s bands, which pull its lower mark down to −11.5 eV, and can pull its centre too, which comes out at −4.97 eV, so neither is given as a value.", "The rest of the states lies in shells that aren't named, such as most elements' outer s, or in no orbital, as between the atoms. At the conduction-band bottom it is so large that the named shells are a poor description. Most metals' empty p shells aren't projected on, so their neighbours' counts and shares take in part of that weight."]}, "run_times": {"this_property": ["Our DFT code, r²SCAN single point with density of states (4 atoms, 8×8×8 k-mesh, 17×17×17 k-mesh for the density of states): 32 s on 4 vCPUs (Intel Xeon)."]}}